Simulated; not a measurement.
{"formula": "InGaGeF6", "space_group": "P3m1", "property": "effective masses", "method": {"name": "r²SCAN+rVV10 without spin–orbit coupling or phonons, as the bare bands' conductivity masses, averaged over each edge's carriers at 300 K", "program": "The DFT code and BoltzTraP2 26.3.1", "known_error": "We have no test on bands as narrow as its holes', whose masses depend strongly on the functional, and whose real carriers often hop as small polarons, while in our tests the electrons' masses of 12 semiconductors were 8% off HSE06's."}, "notes": ["A carrier's mass is the harmonic mean over directions.", "The distance to the next band is the least at one k-point, among the states within 0.1 eV of the edge.", "Spin–orbit coupling on its heavy atoms can change the masses markedly.", "Coordinates of k are in the reciprocal axes of the conventional cell.", "The remaining notes are on the crystal's structure and ground state.", "The gap of a halide in r²SCAN+rVV10 is typically 25 to 35% too narrow, by our tests."], "structure": {"cell": {"a": 5.562, "c": 5.482}, "sites": [["In", "1a", 0, 0, 0], ["Ga", "1b", "1/3", "2/3", 0.4904], ["Ge", "1c", "2/3", "1/3", 0.4822], ["F", "3d", 0.1705, 0.8295, 0.3146], ["F", "3d", 0.5025, 0.4975, 0.6935]], "relaxed_in": "r²SCAN+rVV10", "starting_structure": "a calculated one from the Alexandria database"}, "values": {"electron_mass_mₑ": 1.1, "electron_masses_by_direction_mₑ": {"in the ab plane": 1.1, "along c": 0.92}, "electron_density_of_states_mass_mₑ": 1.7, "effective_density_of_conduction_states_at_300_K_per_cm3": 5.4e+19, "conduction_bottom_at": "K", "distance_to_the_next_conduction_band_eV": 1.21, "hole_mass_mₑ": 6.2, "hole_masses_by_direction_mₑ": {"in the ab plane": 5.3, "along c": 9.6}, "hole_density_of_states_mass_mₑ": 11, "effective_density_of_valence_states_at_300_K_per_cm3": 8.7e+20, "valence_top_at": "near k = (0.34, 0.31, 0.5)", "distance_to_the_next_valence_band_eV": 1.65}, "ground_state": {"method": "r²SCAN+rVV10", "program": "dft", "energy_above_hull_meV_per_atom": 180, "magnetic_order": "none"}, "notes_on_the_results": {"notes": ["The remaining notes are on the crystal's structure and ground state.", "The crystal's relaxation began in space group P3 with 9 atoms in the primitive cell, and ended within 0.03 Å of the higher symmetry of space group P3m1."]}, "run_times": {"this_property": ["r²SCAN+rVV10 single point with band energies, 2 runs (9 atoms, 80 k-points): 8 s (bands at 1 k-point) and 12 s (bands at 90 k-points) on 4 vCPUs (AMD EPYC).", "r²SCAN+rVV10 single point with band energies, 4 runs (9 atoms, 80 k-points): from 8 s (bands at 286 k-points) to 14 s (bands at 320 k-points) on 16 vCPUs (AMD EPYC), summing to 42 s.", "BoltzTraP2, band interpolation and Boltzmann transport (9 atoms, 2 bands, 587 irreducible k-points): 10 s on 4 vCPUs (AMD EPYC).", "Together these used 13 vCPU-minutes."]}}